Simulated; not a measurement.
{"subject": "Diffusion of one F adatom on Pt(111)", "series": ["Adatoms on Pt(111), in which the adatom changes", "F adatoms on metals' close-packed faces, in which the substrate's metal changes"], "substrate": "The cell has Pt₆₄ and one adatom, in 11.10 × 11.10 Å at 60°, and is 22.3 Å high. It was cut from the fcc crystal (a = 3.926 Å in r²SCAN+rVV10), with close-packed rows along x, and its lowest 32 atoms are held. The clean slab was relaxed in each semilocal method, also from one random shake, which found nothing lower by over 0.02 eV. No other reconstruction was tried, whatever the real face does.", "method": {"r²SCAN+rVV10": "Plane-wave PAW in the DFT code, with a cutoff of 570 eV (the middle of a smooth one), 3 × 3 k-points centred on Γ, Gaussian smearing of 0.15 eV extrapolated to zero, and a dipole correction. Sites and saddles were run without spin, unless a test of each found a lower magnetic state. Each site and saddle is converged to 0.03 eV/Å on DFT's own forces, and each saddle's DFT curvature along its path is negative or nearly zero, unless a doubt says otherwise. Forces had an SCF tolerance of 1e-6 eV an atom, which is looser than the default. Each energy had the default, and the program's search for lower electronic states.", "PBEsol": "Converged in the same way at its own lattice constant (-0.2%), with a cutoff of 510 eV. Its points began at r²SCAN+rVV10's, and it had no search of its own for other sites or paths.", "RPBE": "Converged in the same way at its own lattice constant (+1.7%), with a cutoff of 510 eV. Its points began at r²SCAN+rVV10's, and it had no search of its own for other sites or paths.", "search": "The learned potential PET-MAD-S v1.6.0 and then PET-OMAD-S v1.0.0, corrected to this case's 10 r²SCAN+rVV10 points, proposed the structures. From 6 unlike places it found 2 sites and traced 2 paths between sites. Exchange with the surface's atoms isn't covered. Every energy here is DFT's, but which sites a saddle joins, and the stability of each point in other directions, rest on that corrected potential.", "left_out": "The energies have no zero-point or thermal part, and no spin–orbit coupling. The cell is neutral, and the surface has no defects but those named."}, "known_errors": ["Against 87 measured barriers on flat faces, mostly of metals, r²SCAN+rVV10's median error is 26% (0.08 eV), more often too high than too low, which misses our mark of 20%. Between cases that share an adatom or a substrate and differ by over 0.1 eV, it has the right order in 169 of 186 pairs, with a mean error of 47% of the mean difference. The measurements have errors too, and those of different laboratories sometimes differ severalfold. On the 67 that all three have, the median errors are 25% in r²SCAN+rVV10, 26% in PBEsol and 19% in RPBE.", "Against 26 measured adsorption energies of metal atoms, nearly all on metals, r²SCAN+rVV10's median error is 26% (0.53 eV; always guessing the measured median gives 15%), and it binds too strongly in 21. That misses our mark of 10%.", "A harder search from other starts, begun on another potential, was made for 24 random cases of this sort. It changed none of 31 barriers by over 0.03 eV, and 2 more had a value in only one of the searches. Rearranged structures are only met by chance, and it met one over 0.1 eV below the usual search's lowest in 1 of those cases. In one its lowest site was 1.6 eV (20%) higher.", "In 15 random cases on flat metals, two more layers with a finer k-mesh and more vacuum changed barriers by a mean of 0.01 eV (2% of their mean size) and at most 0.03 eV, and adsorption energies by a mean of 0.04 eV (1% or less of their mean size) and at most 0.14 eV. In 1 case the larger cell gave no barrier. In one more the two cells' lowest sites were unlike structures, 2.8 eV apart.", "In 11 random cases on flat metals, a wider cell changed barriers by a mean of 0.01 eV (3% of their mean size) and at most 0.07 eV, and adsorption energies by a mean of 0.04 eV (1% of their mean size) and at most 0.11 eV. In one more the two cells' lowest sites were unlike structures, 1.1 eV apart."], "meanings": "An adsorption energy is from the clean slab and the free atom, and is negative where the atom binds. A barrier for hopping is the highest saddle on the lowest route that was found from the adatom's lowest site to a copy of it, less that site's energy. A structure counts as rearranged, and not as a site, if an atom of the slab has left its place, or if the adatom lies over 2 Å below where it would touch the slab from above (by covalent radii).", "doubts": ["Some of these results are doubtful; see the notes after them."], "energies_eV": {"barrier for hopping, in the easiest direction": {"r²SCAN+rVV10": 0.17, "PBEsol": 0.195, "RPBE": 0.25}, "adsorption energy": {"r²SCAN+rVV10": -2.954, "PBEsol": -3.217, "RPBE": -2.707}}, "agreement_between_methods": ["The barrier for hopping spans 0.080 eV among these 3 methods, or 39% of their mean size.", "The adsorption energy spans 0.510 eV among these 3 methods, or 17% of their mean size.", "They agree on the sign of each energy that more than one of them gives."], "rates_per_second": {"about": "At 25, 100, 250 and 400 °C, for crossing one copy of that saddle from the site that its barrier counts from, by transition-state theory with no tunnelling or recrossing. Every method takes r²SCAN+rVV10's prefactors, which treat the adatom alone, on a held slab, as a quantum harmonic oscillator. The prefactors haven't been checked against measurements, and an error of 0.1 eV in a barrier changes a rate 49-fold at 25 °C and 5.6-fold at 400 °C.", "hopping, in the easiest direction": {"prefactor": "3.7e12, 3.5e12, 3.4e12, 3.4e12 (from vibrations of 2.7, 2.7 and 15.5 THz at the site, and 2.9 and 11.6 THz across the saddle)", "note": "The barrier is under 3 kT from 400 °C in r²SCAN+rVV10. The motion is then no longer by separate hops, and the rate is only a scale.", "r²SCAN+rVV10": "4.9e9, 1.8e10, 7.9e10, 1.8e11", "PBEsol": "1.9e9, 8.2e9, 4.5e10, 1.2e11", "RPBE": "2.2e8, 1.5e9, 1.3e10, 4.5e10", "fastest_over_slowest": "23, 12, 5.9, 4"}}, "routes_in_r²SCAN+rVV10": {"barrier for hopping, in the easiest direction": "Routes of this height span the whole plane. On the corrected potential one of them has 2 moves, of 1.5 and 1.5 Å, and advances by (1.4, -2.4) Å."}, "sites_and_saddles_in_r²SCAN+rVV10": {"lowest site": {"place": "the site atop an atom", "nearest_neighbours_A": "1 Pt at 1.95", "height_over_the_clean_slab's_outermost_atom_A": 2.02, "most_displaced_atom_of_the_slab": "Pt, by 0.07 Å", "adatom's_Bader_charge_e": -0.56, "adatom's_Hirshfeld_moment_muB": 0.0, "change_in_the_work_function_eV": 0.39, "atoms_around_the_adatom_A": "F 0.00 0.00 0.00; Pt 0.00 0.00 -1.95; Pt -2.80 0.00 -2.03; Pt -1.40 -2.43 -2.03; Pt -1.40 2.43 -2.03; Pt 1.40 -2.43 -2.03; Pt 1.40 2.43 -2.03; Pt 2.81 0.00 -2.03"}, "saddle of the hop": {"energy_over_the_lowest_site_eV": 0.17, "place": "0.4 Å from a bridge", "nearest_neighbours_A": "1 Pt at 2.07, 1 Pt at 2.41", "height_over_the_clean_slab's_outermost_atom_A": 1.66, "most_displaced_atom_of_the_slab": "Pt, by 0.13 Å", "adatom's_Bader_charge_e": -0.59, "adatom's_Hirshfeld_moment_muB": 0.0, "change_in_the_work_function_eV": 0.2, "adatom's_rough_share_of_the_motion_along_the_path": 0.92, "atoms_around_the_adatom_A": "F 0.00 0.00 0.00; Pt 0.92 -0.87 -1.64; Pt -0.55 1.64 -1.67; Pt -2.02 -0.88 -1.72; Pt 2.25 1.59 -1.70; Pt -0.56 -3.26 -1.68; Pt -3.34 1.57 -1.67; Pt 0.80 0.75 -3.94; Pt 3.66 -0.84 -1.64"}, "other site 1": {"energy_over_the_lowest_site_eV": 0.161, "place": "0.3 Å from a bridge", "nearest_neighbours_A": "1 Pt at 2.18, 1 Pt at 2.19", "height_over_the_clean_slab's_outermost_atom_A": 1.58, "most_displaced_atom_of_the_slab": "Pt, by 0.14 Å", "adatom's_Bader_charge_e": -0.6, "adatom's_Hirshfeld_moment_muB": 0.0, "change_in_the_work_function_eV": 0.15, "atoms_around_the_adatom_A": "F 0.00 0.00 0.00; Pt 1.06 -1.07 -1.58; Pt -0.40 1.46 -1.58; Pt -1.90 -1.09 -1.65; Pt 2.40 1.39 -1.62; Pt -0.42 -3.45 -1.60; Pt -3.21 1.37 -1.60; Pt 0.94 0.55 -3.86"}}, "clean_surface": {"work_function_eV": {"r²SCAN+rVV10": 5.83, "PBEsol": 5.81, "RPBE": 5.55}, "top_layer's_d_band_centre_from_the_Fermi_level_eV": {"r²SCAN+rVV10": {"Pt": -2.36}}}, "free_atom": {"moment_muB": {"r²SCAN+rVV10": 1.0, "PBEsol": 1.0, "RPBE": 1.0}}, "notes_on_the_results": {"doubts": ["For the lowest site, saddle of the hop, other site 1 and clean slab, the program warned in r²SCAN+rVV10 that it couldn't rule out a lower magnetic state.", "For the lowest site, the program warned in RPBE that it couldn't rule out a lower magnetic state."]}, "run_times": ["r²SCAN+rVV10 relaxation of a bulk metal in the DFT code (1 atoms): 10 s on 8 vCPUs (AMD EPYC).", "r²SCAN+rVV10 relaxation of a clean slab (64 atoms): 1,161 s on 16 vCPUs (AMD EPYC).", "search for sites and paths on the learned potential PET-MAD-S v1.6.0 (65 atoms): 73 s on 8 vCPUs (AMD EPYC).", "r²SCAN+rVV10 single points that steer the search in the DFT code (65 atoms): 272 s on 16 vCPUs (Intel Xeon).", "search for sites and paths on the learned potential PET-OMAD-S v1.0.0, corrected to the DFT points so far, 3 runs (65 atoms): 71 to 167 s each on 8 vCPUs (AMD EPYC).", "r²SCAN+rVV10 points that settle a minimum, and its search for lower states, in the DFT code, 2 runs (65 atoms): 1,502 to 1,926 s each on 16 vCPUs (AMD EPYC).", "r²SCAN+rVV10 points that settle a saddle, and its search for lower states, in the DFT code (65 atoms): 4,128 s on 16 vCPUs (Intel Xeon).", "r²SCAN+rVV10 single point of a clean slab, with the search for lower states, in the DFT code (64 atoms): 1,027 s on 16 vCPUs (AMD EPYC).", "r²SCAN+rVV10 states of a free atom in the DFT code (1 atoms): 36 s on 8 vCPUs (AMD EPYC).", "r²SCAN+rVV10 single points for the adatom's vibrations in the DFT code, 2 runs (65 atoms): 583 to 678 s each on 16 vCPUs (AMD EPYC 9755, Intel Xeon).", "PBEsol relaxation of a bulk metal in the DFT code (1 atoms): 7 s on 8 vCPUs (AMD EPYC).", "PBEsol relaxation of a clean slab, 2 runs (64 atoms): 21 to 217 s each on 16 vCPUs (AMD EPYC).", "PBEsol single point of a clean slab, with the search for lower states, in the DFT code (64 atoms): 253 s on 16 vCPUs (AMD EPYC).", "PBEsol states of a free atom in the DFT code (1 atoms): 11 s on 8 vCPUs (AMD EPYC).", "PBEsol points that settle a minimum, and its search for lower states, in the DFT code, 2 runs (65 atoms): 362 to 656 s each on 16 vCPUs (Intel Xeon).", "PBEsol points that settle a saddle, and its search for lower states, in the DFT code (65 atoms): 536 s on 16 vCPUs (Intel Xeon).", "RPBE relaxation of a bulk metal in the DFT code (1 atoms): 8 s on 8 vCPUs (AMD EPYC).", "RPBE relaxation of a clean slab, 2 runs (64 atoms): 15 to 217 s each on 16 vCPUs (AMD EPYC).", "RPBE single point of a clean slab, with the search for lower states, in the DFT code (64 atoms): 283 s on 16 vCPUs (AMD EPYC).", "RPBE states of a free atom in the DFT code (1 atoms): 22 s on 8 vCPUs (AMD EPYC 9755).", "RPBE points that settle a minimum, and its search for lower states, in the DFT code, 2 runs (65 atoms): 476 to 1,711 s each on 16 vCPUs (Intel Xeon).", "RPBE points that settle a saddle, and its search for lower states, in the DFT code (65 atoms): 546 s on 16 vCPUs (Intel Xeon)."]}